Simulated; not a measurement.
{"formula": "CaF2", "space_group": "Fm-3m", "property": "the optical frequencies, with the atoms that move in each", "method": {"name": "lattice dynamics at Γ, starting from the crystal as relaxed in BEEF-vdW", "program": "VASP 6.6.1", "run_in": "BEEF-vdW", "as_run": ["VASP calculated the vibrations at Γ from displacements in BEEF-vdW, for the relaxed crystal."], "in_general": "The harmonic frequencies at the zone centre of the primitive cell are calculated in the ground state's own method and magnetic order, for a metal or an insulator. They leave out the longitudinal shift, anharmonicity and the rest of the zone, so they can't show that a crystal is stable. Against 15 or more crystals' measurements, r²SCAN's and HSE06's highest frequency was typically 2 or 3% off, more if soft. Our DFT code gives the force constants, or VASP the forces on displaced atoms, from which our own scripts take them. The scripts impose the crystal's symmetry and the acoustic sum rule, and find the modes."}, "notes": ["VASP calculated the vibrations at Γ from displacements in BEEF-vdW, for the relaxed crystal."], "values": {"lowest_optical_vibration_at_Γ_in_cm⁻¹": 215, "highest_vibration_at_Γ_without_the_longitudinal_shift_in_cm⁻¹": 298}, "structure": {"cell": {"a": 5.562}, "sites": [["Ca", "4a", 0, 0, 0], ["F", "8c", 0.25, 0.25, 0.25]], "relaxed_in": "BEEF-vdW", "starting_structure": "a measured one from the Crystallography Open Database"}, "notes_on_the_results": {"notes": ["Optical vibrations at Γ in cm⁻¹, each with the element that has the largest share of its kinetic energy: 215 (×3, 51% F), 298 (×3, 100% F). In a polar crystal these are the transverse frequencies.", "Each element's frequency in cm⁻¹, if one of its atoms moved in every primitive cell, all in step, with the other atoms held, as a root mean square over sites and directions: Ca 150 and F 237. That leaves out the forces between an atom and its own copies, the nearest 3.9 Å away, so an atom that moved alone could be far faster. The root mean square of all the frequencies at Γ, with the three acoustic ones as zero, is 212 cm⁻¹."]}, "run_times": {"this_calculation": ["VASP, BEEF-vdW forces in one displaced cell for Γ phonons, 2 runs (3 atoms, 6×6×6 k-mesh): 20 to 21 s each on 16 vCPUs (AMD EPYC)."]}}